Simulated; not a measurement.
{"formula": "Nb3Fe8In", "space_group": "P3m1", "property": "orbital make-up of the electronic states", "method": {"name": "r²SCAN, with Löwdin's projections of the states", "program": "our DFT code", "known_error": "In our tests on 61 crystals, our DFT code and VASP agreed within 0.05 eV on a centre and 1 point on a share nine times in ten, but another choice of orbitals often changes a share by 10 to 60% of itself, and typically moves a centre by 0.1 eV, or by 0.3 for an early metal's d and 0.7 for a metal's p."}, "notes": ["Our DFT code projects the states on free atoms' orbitals, made orthogonal by Löwdin's method, and our own script averages over energy, so counts and shares are approximate.", "A shell's centre is the mean energy of the middle 80% of its filled states, over all its element's atoms, and its marks are the means around their 10% and 90% points. Its count includes its share of the bonds, so a formally empty shell has one too.", "Energies are from the Fermi level, and states are counted down to −12 eV, or −17 for Nb 4d, In 5s and In 5p. A shell may have gaps between its marks, so its centre is a mean and needn't be a level. Weight in a distant band can pull a mark far out, and the centre too.", "Densities of states are of both spins, and are converged to about 5%, except beside narrow peaks and in dips. Those at the Fermi level are averaged over about 0.1 eV, so beside a steep edge they take in its tail.", "The rest of the states lies in shells that aren't named, such as most elements' outer s, or in no orbital, as between the atoms. Most metals' empty p shells aren't projected on, so their neighbours' counts and shares take in part of that weight.", "These states are calculated without spin–orbit coupling, which would split In 5p.", "The remaining notes are on the crystal's structure and ground state.", "r²SCAN puts the magnetic metals Cr, Fe and Co too low in energy beside many of their compounds, so one that has been made can seem unstable, most of all where that element is among its competing phases.", "r²SCAN can give a metal moments that are too large, or that the real one lacks, and can choose the wrong order."], "values": {"filled_shells": {"Nb 4d": {"electrons_per_atom": 4.4, "centre_eV": -2.42, "lower_mark_eV": -4.7, "upper_mark_eV": -0.5}, "Fe 3d": {"electrons_per_atom": 6.7, "centre_eV": -2.58, "lower_mark_eV": -4.4, "upper_mark_eV": -0.9}, "In 5s": {"electrons_per_atom": 1.2, "centre_eV": -6.81, "lower_mark_eV": -8.6, "upper_mark_eV": -2.4}, "In 5p": {"electrons_per_atom": 2.7, "centre_eV": -3.55, "lower_mark_eV": -6.0, "upper_mark_eV": -1.0}}, "states_at_the_fermi_level_per_eV_per_atom": 0.8, "mean_states_per_eV_per_atom_in_ranges_from_the_fermi_level": {"−1.5 to 0 eV": 1.08, "−0.3 to 0 eV": 0.76, "0 to 0.3 eV": 0.85, "0 to 1.5 eV": 0.87}, "shares_at_the_fermi_level_percent": {"Fe 3d": 52, "Nb 4d": 37, "In 5p": 3, "the rest": 8}, "states_at_the_fermi_level_per_eV_per_atom_of_its_element": {"Nb 4d": 1.19, "Fe 3d": 0.62, "In 5s": 0.018, "In 5p": 0.26}}, "structure": {"cell": {"a": 4.903, "c": 7.975}, "sites": [["Nb", "1a", 0, 0, 0], ["Nb", "1a", 0, 0, 0.3797], ["Nb", "1b", "1/3", "2/3", 0.4935], ["Fe", "1c", "2/3", "1/3", 0.4366], ["Fe", "1c", "2/3", "1/3", 0.9362], ["Fe", "3d", 0.498, 0.502, 0.19], ["Fe", "3d", 0.8347, 0.1653, 0.6838], ["In", "1b", "1/3", "2/3", 0.8741]], "relaxed_in": "r²SCAN", "starting_structure": "a calculated one from the Alexandria database"}, "ground_state": {"method": "r²SCAN", "program": "our DFT code", "energy_above_hull_meV_per_atom": 25, "magnetic_order": "ferrimagnetic"}, "notes_on_the_results": {"notes": ["Within 1.5 eV of the Fermi level the density of states, per eV and atom and averaged over about 0.1 eV, is highest (1.68) at −1.30 eV. Within 1.5 eV of the Fermi level it is lowest (0.71) at +0.70 eV."]}, "run_times": {"this_property": ["Our DFT code, r²SCAN single point with density of states (12 atoms, 405 k-points, 2,304-point k-mesh for the density of states, spin-polarised): 1.9 min on 16 vCPUs (AMD EPYC)."]}}